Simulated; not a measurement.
{"formula": "PbHfO3", "space_group": "Pbam", "property": "the electronic and static permittivities, Born charges and optical vibrations at Γ", "method": {"name": "the dielectric response, starting from the crystal as relaxed in HSE06+D3", "program": "our DFT code", "run_in": "HSE06+D3", "by_quantity": ["birefringence: HSE06+D3, of the electrons alone, at long wavelengths; in size", "refractive index: HSE06+D3, of the electrons alone, at long wavelengths"], "in_general": "Perturbation theory gives the electronic permittivity and, except in most magnets, the Born charges. Where it can't take the ground state's functional, another stands in. Harmonic vibrations give the ions' part. Against measurements, r²SCAN's electronic permittivity was typically 5% off (HSE06's 2%), at worst 31% high or 66% low, and the top frequency 3%. Across 120 crystals, r²SCAN's static permittivity was typically 4% off below 20, and 21% above. Our DFT code gives the electrons' response and force constants. A repeat uses VASP. Our own scripts take slopes where runs give only forces or Berry phases, impose symmetry and sum rules, find the modes, and apply Gonze and Lee's formulas.", "caveats": ["Our DFT code calculated the response to a field and the vibrations at Γ by perturbation theory in HSE06+D3, for the relaxed crystal. The force constants come from a coarser k-mesh than usual, and are corrected by the change that r²SCAN shows between the two. The field's k-mesh was a little too coarse. So the response is corrected by two thirds of the change that r²SCAN shows from that mesh to a converged one, since HSE06's electronic permittivity changed by about that share in our tests."]}, "structure": {"cell": {"a": 5.809, "b": 11.663, "c": 8.121}, "sites": [["Pb", "4g", 0.2111, 0.1289, 0], ["Pb", "4h", 0.205, 0.1234, 0.5], ["Hf", "8i", 0.2429, 0.3757, 0.2503], ["O", "4e", 0, 0, 0.2956], ["O", "4f", 0, 0.5, 0.2706], ["O", "4g", 0.2024, 0.9044, 0], ["O", "4h", 0.2273, 0.8443, 0.5], ["O", "8i", 0.0295, 0.2387, 0.2196]], "relaxed_in": "HSE06+D3", "starting_structure": "a measured one from the Crystallography Open Database"}, "values": {"electronic_permittivity": 5.24, "static_permittivity": 80.0, "refractive_index": 2.289, "birefringence": 0.034, "lowest_optical_vibration_at_Γ_in_cm⁻¹": 30, "highest_vibration_at_Γ_without_the_longitudinal_shift_in_cm⁻¹": 826, "highest_vibration_at_Γ_with_the_longitudinal_shift_in_cm⁻¹": 826}, "notes_on_the_results": {"notes": ["Our DFT code calculated the response to a field and the vibrations at Γ by perturbation theory in HSE06+D3, for the relaxed crystal. The force constants come from a coarser k-mesh than usual, and are corrected by the change that r²SCAN shows between the two. The field's k-mesh was a little too coarse. So the response is corrected by two thirds of the change that r²SCAN shows from that mesh to a converged one, since HSE06's electronic permittivity changed by about that share in our tests. Uncorrected, its mean is 5.07.", "Electronic permittivity ε∞, with the ions held: 5.16 along a, 5.32 along b and 5.24 along c, with a mean of 5.24. Well below the gap and above the vibrations, the mean gives a refractive index of 2.289, and the birefringence is 0.034.", "Born charges in e, as means over directions, with their range over an element's sites: Pb +3.47 to +3.55, Hf +5.56, O −3.06 to −3.01.", "Static permittivity, with the ions free and the cell held: 50.4 along a, 109 along b and 80.7 along c, with a mean of 80.0. Of the 74.8 that the ions add to the mean, 17.8 comes from the vibration at 66 cm⁻¹ (kinetic energy 46% Pb, 30% O and 23% Hf), 12.3 from that at 47 cm⁻¹ (82% Pb and 11% O) and 7.68 from that at 55 cm⁻¹ (73% Pb and 17% Hf). The lowest vibration that adds 0.1 or more is at 30 cm⁻¹ (60% Pb and 39% O), and adds 0.25. The polar vibrations' mean frequency, weighted by what each adds and taken over inverse squares, is 69 cm⁻¹.", "Optical vibrations at Γ, without the longitudinal shift, run from 30 to 826 cm⁻¹, and number 117. The lowest one's kinetic energy is 60% Pb and 39% O, and the highest one's 100% O. With the field that a long polar wave brings, the polar vibrations reach 801 cm⁻¹ at most, so the highest frequency is still the 826 of one that isn't polar."]}, "run_times": {"this_calculation": ["Our DFT code, HSE06+D3 DFPT Γ-point phonons with their ground state (40 atoms, 8 k-points): 2.2 h on 32 vCPUs (Intel Xeon).", "Our DFT code, r²SCAN DFPT Γ-point phonons with their ground state, 2 runs (40 atoms): 14 min (8 k-points) and 25 min (16 k-points) on 16 vCPUs (AMD EPYC).", "Our DFT code, HSE06 single point (40 atoms, 4 k-points): 71 s on 16 vCPUs (AMD EPYC).", "Our DFT code, HSE06 DFPT permittivity and Born charges with their ground state (40 atoms, 4 k-points): 15 min on 16 vCPUs (AMD EPYC).", "Our DFT code, r²SCAN DFPT permittivity and Born charges with their ground state, 2 runs (40 atoms): 5.1 min (4 k-points) and 13 min (16 k-points, 256-point k-mesh for the field's response in a reduced basis) on 16 vCPUs.", "Together these used 90 vCPU-hours."]}}